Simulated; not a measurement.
{"formula": "Th(AsO4)F", "space_group": "C2/m", "property": "phonon spectrum", "method": {"name": "harmonic phonons by finite displacements in r²SCAN", "program": "The DFT code for the forces and phonopy 4.13 for the dynamical matrices, with our own scripts for the force constants, their interpolation and the sums", "known_error": "In our tests of r²SCAN on insulators without moments, the highest optical frequency at Γ, without any longitudinal shift, was typically 1.3% from the measured one (91 crystals) and the entropy at 298 K 1.2% (62), with nine in ten within about 6 and 4%, but one soft polar mode was 30% too low. Those tests had phonopy's usual interpolation, and not this one, which hasn't been tested against measurement. It's least sure for the softest sound waves, which it can make too stiff or too soft, and so for the displacements, above all in layers, chains or molecules."}, "notes": ["The force constants are from frozen waves at 6 distinct wavevectors, on a superlattice that is at least 11 Å across.", "The LO–TO splitting is from Born charges and ε∞ found by perturbation theory with r²SCAN.", "The optical frequencies at Γ are without the shift of the longitudinal modes.", "The sums over the modes are given whether or not the crystal survives to each temperature, and leave out anharmonicity and thermal expansion.", "An instability between the calculated wavevectors could be missed, as could a weak one to a uniform strain.", "The Debye temperature is that of a Debye spectrum with the same mean frequency, and can lie far from the usual one, which rests on the sound waves.", "Wavevectors q are in the reciprocal axes of the conventional cell.", "The vibrations are calculated without spin–orbit coupling, which can shift them with such heavy atoms.", "The remaining notes are on the crystal's structure and ground state.", "The gap in r²SCAN is typically 20 to 30% too narrow, by our tests."], "structure": {"cell": {"a": 9.457, "b": 7.284, "c": 6.845, "beta": 106.53}, "sites": [["Th", "4i", 0.2185, 0, 0.1325], ["As", "4i", 0.3495, 0, 0.7198], ["O", "4i", 0.2488, 0, 0.4779], ["O", "4i", 0.47, 0, 0.2523], ["O", "8j", 0.1968, 0.3225, 0.1474], ["F", "4i", 0.0218, 0, 0.8296]], "relaxed_in": "r²SCAN", "starting_structure": "a calculated one from the Alexandria database"}, "values": {"has_imaginary_modes": false, "highest_frequency_cm-1": 997, "optical_frequencies_at_gamma_cm-1": [63, 81, 84, 86, 122, 130, 132, 146, 159, 159, 170, 179, 183, 222, 225, 245, 251, 284, 288, 291, 295, 301, 344, 351, 360, 382, 386, 389, 416, 459, 471, 729, 768, 798, 822, 854, 897, 908, 911], "highest_longitudinal_frequency_at_gamma_cm-1": 997, "frequencies_at_zone_boundary_cm-1": {"q = (0, 0, 1/2)": [29, 45, 65, 79, 82, 106, 110, 112, 116, 141, 149, 154, 156, 172, 187, 197, 226, 228, 240, 257, 276, 284, 289, 326, 329, 330, 356, 361, 375, 392, 404, 412, 446, 520, 730, 767, 804, 823, 852, 899, 917, 986], "q = (1, 0, 0)": [34, 39, 58, 80, 82, 93, 106, 113, 130, 145, 158, 162, 170, 175, 179, 186, 216, 228, 236, 254, 272, 283, 291, 305, 309, 350, 360, 361, 386, 398, 399, 432, 450, 470, 728, 770, 837, 851, 854, 895, 917, 943], "q = (1/2, 1/2, 0)": [56, 61, 64, 80, 98, 103, 115, 115, 122, 124, 146, 164, 178, 178, 184, 201, 216, 222, 245, 260, 279, 290, 295, 308, 317, 326, 357, 373, 387, 404, 411, 418, 452, 470, 770, 794, 815, 833, 851, 895, 912, 947], "q = (1, 0, 1/2)": [57, 71, 83, 87, 103, 103, 116, 133, 134, 136, 143, 149, 170, 172, 181, 202, 213, 226, 233, 260, 280, 282, 293, 295, 321, 338, 352, 367, 386, 390, 400, 425, 456, 473, 729, 770, 809, 851, 872, 901, 913, 951], "q = (1/2, 1/2, 1/2)": [59, 70, 84, 87, 102, 116, 123, 124, 133, 133, 135, 151, 174, 179, 194, 195, 217, 226, 245, 264, 278, 289, 292, 311, 326, 333, 345, 371, 378, 390, 402, 424, 462, 466, 763, 771, 808, 849, 853, 901, 926, 942]}, "dispersion_cm-1": {"(ζ, 0, 0)": {"ζ = 0": [0, 0, 0, 63, 81, 84, 86, 122, 130, 132, 146, 159, 159, 171, 183, 215, 225, 229, 245, 251, 284, 288, 291, 301, 322, 351, 360, 372, 382, 386, 416, 424, 459, 478, 729, 768, 822, 829, 854, 897, 911, 980], "ζ = 1/2*": [28, 40, 60, 84, 86, 87, 103, 111, 127, 135, 138, 161, 171, 172, 176, 208, 217, 224, 239, 255, 278, 283, 294, 309, 317, 347, 355, 371, 387, 392, 411, 431, 451, 472, 729, 770, 828, 841, 854, 896, 913, 964], "ζ = 1": [34, 39, 58, 80, 82, 93, 106, 113, 130, 145, 158, 162, 170, 175, 179, 186, 216, 228, 236, 254, 272, 283, 291, 305, 309, 350, 360, 361, 386, 398, 399, 432, 450, 470, 728, 770, 837, 851, 854, 895, 917, 943]}, "(0, ζ, 0)": {"ζ = 0": [0, 0, 0, 63, 81, 84, 86, 122, 130, 132, 147, 159, 170, 179, 183, 194, 222, 225, 251, 272, 284, 288, 291, 295, 320, 344, 351, 382, 386, 389, 398, 416, 459, 471, 768, 798, 822, 853, 854, 897, 908, 911], "ζ = 1/2*": [30, 48, 72, 77, 98, 101, 111, 120, 122, 136, 151, 159, 177, 184, 189, 195, 220, 225, 242, 260, 278, 288, 289, 304, 312, 335, 355, 382, 387, 393, 396, 429, 459, 465, 764, 804, 814, 851, 854, 895, 913, 922], "ζ = 1": [34, 39, 58, 80, 82, 93, 106, 113, 130, 145, 158, 162, 170, 175, 179, 186, 216, 228, 236, 254, 272, 283, 291, 305, 309, 350, 360, 361, 386, 398, 399, 432, 450, 470, 728, 770, 837, 851, 854, 895, 917, 943]}, "(0, 0, ζ)": {"ζ = 0": [0, 0, 0, 63, 81, 84, 86, 122, 130, 132, 146, 159, 159, 175, 183, 206, 225, 230, 245, 251, 284, 291, 293, 301, 343, 344, 351, 360, 382, 386, 389, 416, 459, 521, 729, 768, 806, 822, 854, 902, 911, 988], "ζ = 1/4*": [20, 29, 64, 65, 79, 85, 100, 119, 126, 138, 144, 157, 167, 170, 180, 203, 223, 232, 242, 255, 281, 287, 288, 316, 334, 339, 351, 360, 381, 388, 395, 416, 453, 521, 729, 768, 805, 822, 853, 900, 914, 987], "ζ = 1/2": [29, 45, 65, 79, 82, 106, 110, 112, 116, 141, 149, 154, 156, 172, 187, 197, 226, 228, 240, 257, 276, 284, 289, 326, 329, 330, 356, 361, 375, 392, 404, 412, 446, 520, 730, 767, 804, 823, 852, 899, 917, 986]}}, "density_of_states": {"bin_width_cm-1": 50, "percent_of_modes": [2, 11, 14, 11, 8, 10, 8, 9, 4, 4, 0, 0, 0, 0, 1, 3, 4, 4, 5, 1]}, "mean_frequency_cm-1": 352, "mean_frequency_by_element_cm-1": {"Th": 129, "As": 344, "O": 435, "F": 255}, "debye_temperature_of_the_mean_frequency_K": 676, "widest_gap_cm-1": 207, "branch_groups": [{"branches": 32, "range_cm-1": [0, 432], "kinetic_energy_percent": {"O": 49, "Th": 19, "F": 18, "As": 14}}, {"branches": 2, "range_cm-1": [446, 521], "kinetic_energy_percent": {"O": 73, "As": 20}}, {"branches": 5, "range_cm-1": [728, 872], "kinetic_energy_percent": {"O": 85, "As": 15}}, {"branches": 3, "range_cm-1": [895, 997], "kinetic_energy_percent": {"O": 91}}], "zero_point_energy_meV_per_atom": 65.6, "vibrational_free_energy_meV_per_atom": {"50 K": 65, "100 K": 63, "200 K": 51, "298 K": 31, "600 K": -65, "1000 K": -248}, "vibrational_entropy_J_per_K_mol_atoms": {"50 K": 2.2, "100 K": 6.8, "200 K": 15.7, "298 K": 22.8, "600 K": 37.6, "1000 K": 49.7}, "isochoric_heat_capacity_J_per_K_mol_atoms": {"50 K": 4.2, "100 K": 9.6, "200 K": 16.0, "298 K": 19.2, "600 K": 22.9, "1000 K": 24.1}, "isochoric_specific_heat_at_298_K_J_per_g_K": 0.344, "mean_on_site_force_constant_N_per_m": {"Th": 315, "As": 800, "O": 256, "F": 90}, "rms_displacement_along_one_axis_at_298_K_Å": {"Th": 0.072, "As": 0.073, "O": 0.112, "F": 0.145}, "rms_displacement_along_one_axis_at_0_K_Å": {"Th": 0.028, "As": 0.034, "O": 0.064, "F": 0.072}, "rms_displacement_by_axis_at_298_K_Å": {"Th": {"a": 0.072, "b": 0.072, "c": 0.072}, "As": {"a": 0.072, "b": 0.079, "c": 0.067}, "O": {"a": 0.109, "b": 0.124, "c": 0.099}, "F": {"a": 0.089, "b": 0.218, "c": 0.089}}}, "ground_state": {"method": "r²SCAN", "program": "dft", "energy_above_hull_meV_per_atom": 0, "magnetic_order": "none"}, "notes_on_the_results": {"notes": ["For the interpolation, each force constant, apart from the dipoles' part, which is summed by Ewald's method, is shared among its pair's periodic images, with weights that fall as the seventh power of their distance, and the shares are then adjusted to meet Born and Huang's conditions of rotational invariance and zero stress. That leaves the modes at the superlattice's own wavevectors as they were calculated.", "The zone's boundary is listed only where a wave doubles the cell. The softest mode there has 59% of its kinetic energy on Th, 20% on As and 18% on O, and moves the atoms mostly along b. O moves furthest.", "The dispersion's lines are in the reciprocal axes of the conventional cell, and run from Γ up to the wave that doubles the primitive cell. A point with * is interpolated, which is least sure for the lowest branches, and can make a real mode imaginary, or an imaginary one real. At ζ = 0 the longitudinal modes have their shift for that direction."]}, "run_times": {"this_property": ["r²SCAN single point, 27 runs (14 atoms, 4×4×4 k-mesh): 25 to 45 s each on 4 vCPUs (Intel Xeon), summing to 17 min.", "r²SCAN single point, 81 runs (28 atoms, 32 k-points): 9 to 41 s each on 16 vCPUs, summing to 26 min.", "r²SCAN DFPT permittivity and Born charges with their ground state (14 atoms, 48 k-points, further k-points of its own for the field's response): 17 s on 16 vCPUs (Intel Xeon).", "phonopy, phonon spectrum and thermal properties from given force constants (14 atoms): 4 s on 4 vCPUs (AMD EPYC).", "phonopy, phonon spectrum and thermal properties from given force constants (14 atoms): 22 s on 1 vCPU (Intel Xeon).", "phonopy, phonon density of states from given force constants (14 atoms): 7 s on 1 vCPU (Intel Xeon).", "phonopy, phonon dispersion from given force constants (14 atoms): 1 s on 1 vCPU (Intel Xeon).", "Together these used 8.3 vCPU-hours."]}}